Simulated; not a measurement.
{"series": "A molecule breaks one of a surface atom's bonds (the etchant: H₂O; the proton's relay: none; the atom's end groups: H; the atom's bonds to the solid: 3; the kind of bond: an end group's)", "what_changes": "the surface and its site", "about": "These values are gathered from the members' own records, and the series may have further members that aren't given here. A pair of members is compared in the methods that have both. The methods disagree on it if two put it in opposite orders, each by more than any stated margin, and it's otherwise too close to tell if one is within that margin. Signs are counted likewise. A percentage is null where the mean size is within the margin. Agreement between methods doesn't show that they're right.", "quantities": [{"quantity": "the barrier from the lowest earlier minimum on the surface to the saddle, in eV", "methods_and_checks": [{"for": ["Si(100)-(2×1), with one H on each dimer atom; site 1; (*Si)₂(*SiH)SiH; bond to H", "Si(111), with one H on each top Si atom; site 1; (*Si)₃SiH; bond to H", "Si₀.₅Ge₀.₅(100)-(2×1), with one H on each dimer atom; site 2; (*Ge)(*GeH)(*Si)SiH; bond to H", "diamond(111), with one H on each top C atom; site 1; (*C)₃CH; bond to H"], "about": "Plane-wave PAW DFT on slabs in the DFT code, with no zero-point terms. A learned potential proposed the structures, r²SCAN+rVV10 converged them, and any other method is a single point on those. Where 17 saddles from the same search were set against experiments, mostly for small molecules on silicon and metals, r²SCAN+rVV10's energy from the gas was off by 0.38 eV on average (70% of their mean size), and too low in 16. Against seven measured activation energies of eliminations from silanes, halodisilanes and germanes in the gas, r²SCAN+rVV10 with zero-point terms was off by 0.18 eV on average (8%), and missed our mark on the changes between like reactions (0.28 eV off, or about 100% of their mean size). On those molecules ωB97M-V (7%) and CCSD(T) (5%) met our marks. The highest step of one atom's removal didn't predict the measured activation energies of eight whole etches of Si and SiO₂, and missed our mark. Three of those, all by halogens or their atoms, had a stage for which no path to a stable product was found, and the other five were off by 0.8 eV on average (about 80%). RPBE has no dispersion term, so can put a state that dispersion binds, as it does a large adsorbed molecule, far too high. The methods' agreement is therefore also counted without it. A value “on a cluster” is a hybrid's on the slab, corrected to the named method on a cluster that is cut from it, and so isn't independent of that hybrid's."}, {"for": ["Si₀.₅Ge₀.₅(100)-(2×1), with one H on each dimer atom; site 1; (*Ge)₂(*SiH)GeH; bond to H"], "about": "Plane-wave PAW DFT on slabs in the DFT code, with no zero-point terms. A learned potential proposed the structures, r²SCAN+rVV10 converged them, and any other method is a single point on those. Where 17 saddles from the same search were set against experiments, mostly for small molecules on silicon and metals, r²SCAN+rVV10's energy from the gas was off by 0.38 eV on average (70% of their mean size), and too low in 16. Against seven measured activation energies of eliminations from silanes, halodisilanes and germanes in the gas, r²SCAN+rVV10 with zero-point terms was off by 0.18 eV on average (8%), and missed our mark on the changes between like reactions (0.28 eV off, or about 100% of their mean size). On those molecules ωB97M-V (7%) and CCSD(T) (5%) met our marks. The highest step of one atom's removal didn't predict the measured activation energies of eight whole etches of Si and SiO₂, and missed our mark. Three of those, all by halogens or their atoms, had a stage for which no path to a stable product was found, and the other five were off by 0.8 eV on average (about 80%). RPBE has no dispersion term, so can put a state that dispersion binds, as it does a large adsorbed molecule, far too high. The methods' agreement is therefore also counted without it."}], "members": [{"member": "Si(100)-(2×1), with one H on each dimer atom; site 1; (*Si)₂(*SiH)SiH; bond to H", "note": "Its own record lists a doubt.", "r²SCAN+rVV10": 1.61, "CCSD(T) on a cluster": 1.91, "HSE06-D3(BJ)": 1.67, "rev-vdW-DF2": 1.54, "RPBE": 1.6, "ωB97M-V": 1.81}, {"member": "Si(111), with one H on each top Si atom; site 1; (*Si)₃SiH; bond to H", "r²SCAN+rVV10": 1.49, "CCSD(T) on a cluster": 1.79, "HSE06-D3(BJ)": 1.6, "rev-vdW-DF2": 1.46, "RPBE": 1.72, "ωB97M-V": 1.67}, {"member": "Si₀.₅Ge₀.₅(100)-(2×1), with one H on each dimer atom; site 1; (*Ge)₂(*SiH)GeH; bond to H", "note": "Its own record lists a doubt.", "r²SCAN+rVV10": 1.67, "HSE06-D3(BJ)": 1.8, "rev-vdW-DF2": 1.45, "RPBE": 1.61, "ωB97M-V": 1.93}, {"member": "Si₀.₅Ge₀.₅(100)-(2×1), with one H on each dimer atom; site 2; (*Ge)(*GeH)(*Si)SiH; bond to H", "note": "Its own record lists a doubt.", "r²SCAN+rVV10": 1.57, "CCSD(T) on a cluster": 1.88, "HSE06-D3(BJ)": 1.64, "rev-vdW-DF2": 1.49, "RPBE": 1.55, "ωB97M-V": 1.79}, {"member": "diamond(111), with one H on each top C atom; site 1; (*C)₃CH; bond to H", "r²SCAN+rVV10": 4.09, "HSE06-D3(BJ)": 4.45, "rev-vdW-DF2": 3.91, "RPBE": 4.03}], "agreement": {"margin": 0.03, "all methods but CCSD(T) on a cluster and RPBE": {"on_each_member's_sign": {"agree": 5, "disagree": 0}, "on_each_pair's_order": {"agree": 5, "disagree": 2, "too_close_to_tell": 3}}, "all methods": {"on_each_member's_sign": {"agree": 5, "disagree": 0}, "on_each_pair's_order": {"agree": 4, "disagree": 5, "too_close_to_tell": 1}}, "HSE06-D3(BJ) against r²SCAN+rVV10": {"on_each_member's_sign": {"agree": 5, "disagree": 0}, "on_each_pair's_order": {"agree": 9, "disagree": 0, "too_close_to_tell": 1}, "mean_difference": 0.146, "mean_absolute_difference_as_percent_of_the_mean_size": 7.0, "mean_absolute_difference_in_changes_between_members_as_percent_of_their_mean_size": 12.5}, "rev-vdW-DF2 against r²SCAN+rVV10": {"on_each_member's_sign": {"agree": 5, "disagree": 0}, "on_each_pair's_order": {"agree": 6, "disagree": 2, "too_close_to_tell": 2}, "mean_difference": -0.116, "mean_absolute_difference_as_percent_of_the_mean_size": 5.6, "mean_absolute_difference_in_changes_between_members_as_percent_of_their_mean_size": 9.2}, "ωB97M-V against r²SCAN+rVV10": {"on_each_member's_sign": {"agree": 4, "disagree": 0}, "on_each_pair's_order": {"agree": 5, "disagree": 0, "too_close_to_tell": 1}, "mean_difference": 0.215, "mean_absolute_difference_as_percent_of_the_mean_size": 13.6, "mean_absolute_difference_in_changes_between_members_as_percent_of_their_mean_size": 44.8}, "RPBE against r²SCAN+rVV10": {"on_each_member's_sign": {"agree": 5, "disagree": 0}, "on_each_pair's_order": {"agree": 6, "disagree": 3, "too_close_to_tell": 1}, "mean_difference": 0.016, "mean_absolute_difference_as_percent_of_the_mean_size": 3.6, "mean_absolute_difference_in_changes_between_members_as_percent_of_their_mean_size": 11.9}, "CCSD(T) on a cluster against r²SCAN+rVV10": {"on_each_member's_sign": {"agree": 3, "disagree": 0}, "on_each_pair's_order": {"agree": 2, "disagree": 0, "too_close_to_tell": 1}, "mean_difference": 0.303, "mean_absolute_difference_as_percent_of_the_mean_size": 19.5, "mean_absolute_difference_in_changes_between_members_as_percent_of_their_mean_size": 8.3}}}, {"quantity": "the largest rise on the whole way from the reactants to the products, any desorption included, in eV", "methods_and_checks": [{"for": ["Si(100)-(2×1), with one H on each dimer atom; site 1; (*Si)₂(*SiH)SiH; bond to H", "Si(111), with one H on each top Si atom; site 1; (*Si)₃SiH; bond to H", "Si₀.₅Ge₀.₅(100)-(2×1), with one H on each dimer atom; site 2; (*Ge)(*GeH)(*Si)SiH; bond to H", "diamond(111), with one H on each top C atom; site 1; (*C)₃CH; bond to H"], "about": "Plane-wave PAW DFT on slabs in the DFT code, with no zero-point terms. A learned potential proposed the structures, r²SCAN+rVV10 converged them, and any other method is a single point on those. Where 17 saddles from the same search were set against experiments, mostly for small molecules on silicon and metals, r²SCAN+rVV10's energy from the gas was off by 0.38 eV on average (70% of their mean size), and too low in 16. Against seven measured activation energies of eliminations from silanes, halodisilanes and germanes in the gas, r²SCAN+rVV10 with zero-point terms was off by 0.18 eV on average (8%), and missed our mark on the changes between like reactions (0.28 eV off, or about 100% of their mean size). On those molecules ωB97M-V (7%) and CCSD(T) (5%) met our marks. The highest step of one atom's removal didn't predict the measured activation energies of eight whole etches of Si and SiO₂, and missed our mark. Three of those, all by halogens or their atoms, had a stage for which no path to a stable product was found, and the other five were off by 0.8 eV on average (about 80%). RPBE has no dispersion term, so can put a state that dispersion binds, as it does a large adsorbed molecule, far too high. The methods' agreement is therefore also counted without it. A value “on a cluster” is a hybrid's on the slab, corrected to the named method on a cluster that is cut from it, and so isn't independent of that hybrid's."}, {"for": ["Si₀.₅Ge₀.₅(100)-(2×1), with one H on each dimer atom; site 1; (*Ge)₂(*SiH)GeH; bond to H"], "about": "Plane-wave PAW DFT on slabs in the DFT code, with no zero-point terms. A learned potential proposed the structures, r²SCAN+rVV10 converged them, and any other method is a single point on those. Where 17 saddles from the same search were set against experiments, mostly for small molecules on silicon and metals, r²SCAN+rVV10's energy from the gas was off by 0.38 eV on average (70% of their mean size), and too low in 16. Against seven measured activation energies of eliminations from silanes, halodisilanes and germanes in the gas, r²SCAN+rVV10 with zero-point terms was off by 0.18 eV on average (8%), and missed our mark on the changes between like reactions (0.28 eV off, or about 100% of their mean size). On those molecules ωB97M-V (7%) and CCSD(T) (5%) met our marks. The highest step of one atom's removal didn't predict the measured activation energies of eight whole etches of Si and SiO₂, and missed our mark. Three of those, all by halogens or their atoms, had a stage for which no path to a stable product was found, and the other five were off by 0.8 eV on average (about 80%). RPBE has no dispersion term, so can put a state that dispersion binds, as it does a large adsorbed molecule, far too high. The methods' agreement is therefore also counted without it."}], "members": [{"member": "Si(100)-(2×1), with one H on each dimer atom; site 1; (*Si)₂(*SiH)SiH; bond to H", "note": "Its own record lists a doubt.", "r²SCAN+rVV10": 1.61, "CCSD(T) on a cluster": 1.91, "HSE06-D3(BJ)": 1.67, "rev-vdW-DF2": 1.54, "RPBE": 1.71, "ωB97M-V": 1.81}, {"member": "Si(111), with one H on each top Si atom; site 1; (*Si)₃SiH; bond to H", "r²SCAN+rVV10": 1.49, "CCSD(T) on a cluster": 1.79, "HSE06-D3(BJ)": 1.6, "rev-vdW-DF2": 1.46, "RPBE": 1.77, "ωB97M-V": 1.67}, {"member": "Si₀.₅Ge₀.₅(100)-(2×1), with one H on each dimer atom; site 1; (*Ge)₂(*SiH)GeH; bond to H", "note": "Its own record lists a doubt.", "r²SCAN+rVV10": 1.67, "HSE06-D3(BJ)": 1.8, "rev-vdW-DF2": 1.45, "RPBE": 1.7, "ωB97M-V": 1.93}, {"member": "Si₀.₅Ge₀.₅(100)-(2×1), with one H on each dimer atom; site 2; (*Ge)(*GeH)(*Si)SiH; bond to H", "note": "Its own record lists a doubt.", "r²SCAN+rVV10": 1.57, "CCSD(T) on a cluster": 1.88, "HSE06-D3(BJ)": 1.64, "rev-vdW-DF2": 1.49, "RPBE": 1.67, "ωB97M-V": 1.79}, {"member": "diamond(111), with one H on each top C atom; site 1; (*C)₃CH; bond to H", "r²SCAN+rVV10": 4.09, "HSE06-D3(BJ)": 4.45, "rev-vdW-DF2": 3.91, "RPBE": 4.07}], "agreement": {"margin": 0.03, "all methods but CCSD(T) on a cluster and RPBE": {"on_each_member's_sign": {"agree": 5, "disagree": 0}, "on_each_pair's_order": {"agree": 5, "disagree": 2, "too_close_to_tell": 3}}, "all methods": {"on_each_member's_sign": {"agree": 5, "disagree": 0}, "on_each_pair's_order": {"agree": 4, "disagree": 5, "too_close_to_tell": 1}}, "HSE06-D3(BJ) against r²SCAN+rVV10": {"on_each_member's_sign": {"agree": 5, "disagree": 0}, "on_each_pair's_order": {"agree": 9, "disagree": 0, "too_close_to_tell": 1}, "mean_difference": 0.146, "mean_absolute_difference_as_percent_of_the_mean_size": 7.0, "mean_absolute_difference_in_changes_between_members_as_percent_of_their_mean_size": 12.5}, "rev-vdW-DF2 against r²SCAN+rVV10": {"on_each_member's_sign": {"agree": 5, "disagree": 0}, "on_each_pair's_order": {"agree": 6, "disagree": 2, "too_close_to_tell": 2}, "mean_difference": -0.116, "mean_absolute_difference_as_percent_of_the_mean_size": 5.6, "mean_absolute_difference_in_changes_between_members_as_percent_of_their_mean_size": 9.2}, "ωB97M-V against r²SCAN+rVV10": {"on_each_member's_sign": {"agree": 4, "disagree": 0}, "on_each_pair's_order": {"agree": 5, "disagree": 0, "too_close_to_tell": 1}, "mean_difference": 0.215, "mean_absolute_difference_as_percent_of_the_mean_size": 13.6, "mean_absolute_difference_in_changes_between_members_as_percent_of_their_mean_size": 44.8}, "RPBE against r²SCAN+rVV10": {"on_each_member's_sign": {"agree": 5, "disagree": 0}, "on_each_pair's_order": {"agree": 5, "disagree": 3, "too_close_to_tell": 2}, "mean_difference": 0.098, "mean_absolute_difference_as_percent_of_the_mean_size": 5.1, "mean_absolute_difference_in_changes_between_members_as_percent_of_their_mean_size": 12.6}, "CCSD(T) on a cluster against r²SCAN+rVV10": {"on_each_member's_sign": {"agree": 3, "disagree": 0}, "on_each_pair's_order": {"agree": 2, "disagree": 0, "too_close_to_tell": 1}, "mean_difference": 0.303, "mean_absolute_difference_as_percent_of_the_mean_size": 19.5, "mean_absolute_difference_in_changes_between_members_as_percent_of_their_mean_size": 8.3}}}, {"quantity": "the saddle's energy from the gas, in eV", "methods_and_checks": [{"for": ["Si(100)-(2×1), with one H on each dimer atom; site 1; (*Si)₂(*SiH)SiH; bond to H", "Si(111), with one H on each top Si atom; site 1; (*Si)₃SiH; bond to H", "Si₀.₅Ge₀.₅(100)-(2×1), with one H on each dimer atom; site 2; (*Ge)(*GeH)(*Si)SiH; bond to H", "diamond(111), with one H on each top C atom; site 1; (*C)₃CH; bond to H"], "about": "Plane-wave PAW DFT on slabs in the DFT code, with no zero-point terms. A learned potential proposed the structures, r²SCAN+rVV10 converged them, and any other method is a single point on those. Where 17 saddles from the same search were set against experiments, mostly for small molecules on silicon and metals, r²SCAN+rVV10's energy from the gas was off by 0.38 eV on average (70% of their mean size), and too low in 16. Against seven measured activation energies of eliminations from silanes, halodisilanes and germanes in the gas, r²SCAN+rVV10 with zero-point terms was off by 0.18 eV on average (8%), and missed our mark on the changes between like reactions (0.28 eV off, or about 100% of their mean size). On those molecules ωB97M-V (7%) and CCSD(T) (5%) met our marks. The highest step of one atom's removal didn't predict the measured activation energies of eight whole etches of Si and SiO₂, and missed our mark. Three of those, all by halogens or their atoms, had a stage for which no path to a stable product was found, and the other five were off by 0.8 eV on average (about 80%). RPBE has no dispersion term, so can put a state that dispersion binds, as it does a large adsorbed molecule, far too high. The methods' agreement is therefore also counted without it. A value “on a cluster” is a hybrid's on the slab, corrected to the named method on a cluster that is cut from it, and so isn't independent of that hybrid's."}, {"for": ["Si₀.₅Ge₀.₅(100)-(2×1), with one H on each dimer atom; site 1; (*Ge)₂(*SiH)GeH; bond to H"], "about": "Plane-wave PAW DFT on slabs in the DFT code, with no zero-point terms. A learned potential proposed the structures, r²SCAN+rVV10 converged them, and any other method is a single point on those. Where 17 saddles from the same search were set against experiments, mostly for small molecules on silicon and metals, r²SCAN+rVV10's energy from the gas was off by 0.38 eV on average (70% of their mean size), and too low in 16. Against seven measured activation energies of eliminations from silanes, halodisilanes and germanes in the gas, r²SCAN+rVV10 with zero-point terms was off by 0.18 eV on average (8%), and missed our mark on the changes between like reactions (0.28 eV off, or about 100% of their mean size). On those molecules ωB97M-V (7%) and CCSD(T) (5%) met our marks. The highest step of one atom's removal didn't predict the measured activation energies of eight whole etches of Si and SiO₂, and missed our mark. Three of those, all by halogens or their atoms, had a stage for which no path to a stable product was found, and the other five were off by 0.8 eV on average (about 80%). RPBE has no dispersion term, so can put a state that dispersion binds, as it does a large adsorbed molecule, far too high. The methods' agreement is therefore also counted without it."}], "members": [{"member": "Si(100)-(2×1), with one H on each dimer atom; site 1; (*Si)₂(*SiH)SiH; bond to H", "note": "Its own record lists a doubt.", "r²SCAN+rVV10": 1.36, "CCSD(T) on a cluster": 1.66, "HSE06-D3(BJ)": 1.45, "rev-vdW-DF2": 1.33, "RPBE": 1.71, "ωB97M-V": 1.55}, {"member": "Si(111), with one H on each top Si atom; site 1; (*Si)₃SiH; bond to H", "r²SCAN+rVV10": 1.39, "CCSD(T) on a cluster": 1.69, "HSE06-D3(BJ)": 1.47, "rev-vdW-DF2": 1.36, "RPBE": 1.77, "ωB97M-V": 1.57}, {"member": "Si₀.₅Ge₀.₅(100)-(2×1), with one H on each dimer atom; site 1; (*Ge)₂(*SiH)GeH; bond to H", "note": "Its own record lists a doubt.", "r²SCAN+rVV10": 1.41, "HSE06-D3(BJ)": 1.57, "rev-vdW-DF2": 1.23, "RPBE": 1.7, "ωB97M-V": 1.66}, {"member": "Si₀.₅Ge₀.₅(100)-(2×1), with one H on each dimer atom; site 2; (*Ge)(*GeH)(*Si)SiH; bond to H", "note": "Its own record lists a doubt.", "r²SCAN+rVV10": 1.32, "CCSD(T) on a cluster": 1.63, "HSE06-D3(BJ)": 1.41, "rev-vdW-DF2": 1.28, "RPBE": 1.67, "ωB97M-V": 1.52}, {"member": "diamond(111), with one H on each top C atom; site 1; (*C)₃CH; bond to H", "r²SCAN+rVV10": 3.97, "HSE06-D3(BJ)": 4.34, "rev-vdW-DF2": 3.81, "RPBE": 4.07}], "agreement": {"margin": 0.03, "all methods but CCSD(T) on a cluster and RPBE": {"on_each_member's_sign": {"agree": 5, "disagree": 0}, "on_each_pair's_order": {"agree": 5, "disagree": 3, "too_close_to_tell": 2}}, "all methods": {"on_each_member's_sign": {"agree": 5, "disagree": 0}, "on_each_pair's_order": {"agree": 5, "disagree": 3, "too_close_to_tell": 2}}, "HSE06-D3(BJ) against r²SCAN+rVV10": {"on_each_member's_sign": {"agree": 5, "disagree": 0}, "on_each_pair's_order": {"agree": 8, "disagree": 0, "too_close_to_tell": 2}, "mean_difference": 0.158, "mean_absolute_difference_as_percent_of_the_mean_size": 8.4, "mean_absolute_difference_in_changes_between_members_as_percent_of_their_mean_size": 12.1}, "rev-vdW-DF2 against r²SCAN+rVV10": {"on_each_member's_sign": {"agree": 5, "disagree": 0}, "on_each_pair's_order": {"agree": 6, "disagree": 2, "too_close_to_tell": 2}, "mean_difference": -0.088, "mean_absolute_difference_as_percent_of_the_mean_size": 4.7, "mean_absolute_difference_in_changes_between_members_as_percent_of_their_mean_size": 8.0}, "ωB97M-V against r²SCAN+rVV10": {"on_each_member's_sign": {"agree": 4, "disagree": 0}, "on_each_pair's_order": {"agree": 3, "disagree": 0, "too_close_to_tell": 3}, "mean_difference": 0.205, "mean_absolute_difference_as_percent_of_the_mean_size": 15.0, "mean_absolute_difference_in_changes_between_members_as_percent_of_their_mean_size": 73.3}, "RPBE against r²SCAN+rVV10": {"on_each_member's_sign": {"agree": 5, "disagree": 0}, "on_each_pair's_order": {"agree": 6, "disagree": 0, "too_close_to_tell": 4}, "mean_difference": 0.294, "mean_absolute_difference_as_percent_of_the_mean_size": 15.6, "mean_absolute_difference_in_changes_between_members_as_percent_of_their_mean_size": 11.6}, "CCSD(T) on a cluster against r²SCAN+rVV10": {"on_each_member's_sign": {"agree": 3, "disagree": 0}, "on_each_pair's_order": {"agree": 1, "disagree": 0, "too_close_to_tell": 2}, "mean_difference": 0.303, "mean_absolute_difference_as_percent_of_the_mean_size": 22.4, "mean_absolute_difference_in_changes_between_members_as_percent_of_their_mean_size": 14.3}}}, {"quantity": "the adsorption energy, in eV", "methods_and_checks": [{"for": ["Si(100)-(2×1), with one H on each dimer atom; site 1; (*Si)₂(*SiH)SiH; bond to H", "Si(111), with one H on each top Si atom; site 1; (*Si)₃SiH; bond to H", "Si₀.₅Ge₀.₅(100)-(2×1), with one H on each dimer atom; site 2; (*Ge)(*GeH)(*Si)SiH; bond to H", "diamond(111), with one H on each top C atom; site 1; (*C)₃CH; bond to H"], "about": "Plane-wave PAW DFT on slabs in the DFT code, with no zero-point terms. A learned potential proposed the structures, r²SCAN+rVV10 converged them, and any other method is a single point on those. Where 17 saddles from the same search were set against experiments, mostly for small molecules on silicon and metals, r²SCAN+rVV10's energy from the gas was off by 0.38 eV on average (70% of their mean size), and too low in 16. Against seven measured activation energies of eliminations from silanes, halodisilanes and germanes in the gas, r²SCAN+rVV10 with zero-point terms was off by 0.18 eV on average (8%), and missed our mark on the changes between like reactions (0.28 eV off, or about 100% of their mean size). On those molecules ωB97M-V (7%) and CCSD(T) (5%) met our marks. The highest step of one atom's removal didn't predict the measured activation energies of eight whole etches of Si and SiO₂, and missed our mark. Three of those, all by halogens or their atoms, had a stage for which no path to a stable product was found, and the other five were off by 0.8 eV on average (about 80%). RPBE has no dispersion term, so can put a state that dispersion binds, as it does a large adsorbed molecule, far too high. The methods' agreement is therefore also counted without it. A value “on a cluster” is a hybrid's on the slab, corrected to the named method on a cluster that is cut from it, and so isn't independent of that hybrid's."}, {"for": ["Si₀.₅Ge₀.₅(100)-(2×1), with one H on each dimer atom; site 1; (*Ge)₂(*SiH)GeH; bond to H"], "about": "Plane-wave PAW DFT on slabs in the DFT code, with no zero-point terms. A learned potential proposed the structures, r²SCAN+rVV10 converged them, and any other method is a single point on those. Where 17 saddles from the same search were set against experiments, mostly for small molecules on silicon and metals, r²SCAN+rVV10's energy from the gas was off by 0.38 eV on average (70% of their mean size), and too low in 16. Against seven measured activation energies of eliminations from silanes, halodisilanes and germanes in the gas, r²SCAN+rVV10 with zero-point terms was off by 0.18 eV on average (8%), and missed our mark on the changes between like reactions (0.28 eV off, or about 100% of their mean size). On those molecules ωB97M-V (7%) and CCSD(T) (5%) met our marks. The highest step of one atom's removal didn't predict the measured activation energies of eight whole etches of Si and SiO₂, and missed our mark. Three of those, all by halogens or their atoms, had a stage for which no path to a stable product was found, and the other five were off by 0.8 eV on average (about 80%). RPBE has no dispersion term, so can put a state that dispersion binds, as it does a large adsorbed molecule, far too high. The methods' agreement is therefore also counted without it."}], "members": [{"member": "Si(100)-(2×1), with one H on each dimer atom; site 1; (*Si)₂(*SiH)SiH; bond to H", "note": "Its own record lists a doubt.", "r²SCAN+rVV10": -0.25, "CCSD(T) on a cluster": -0.25, "HSE06-D3(BJ)": -0.22, "rev-vdW-DF2": -0.21, "RPBE": 0.11, "ωB97M-V": -0.26}, {"member": "Si(111), with one H on each top Si atom; site 1; (*Si)₃SiH; bond to H", "r²SCAN+rVV10": -0.11, "CCSD(T) on a cluster": -0.11, "HSE06-D3(BJ)": -0.12, "rev-vdW-DF2": -0.1, "RPBE": 0.05, "ωB97M-V": -0.11}, {"member": "Si₀.₅Ge₀.₅(100)-(2×1), with one H on each dimer atom; site 1; (*Ge)₂(*SiH)GeH; bond to H", "note": "Its own record lists a doubt.", "r²SCAN+rVV10": -0.26, "HSE06-D3(BJ)": -0.24, "rev-vdW-DF2": -0.22, "RPBE": 0.09, "ωB97M-V": -0.27}, {"member": "Si₀.₅Ge₀.₅(100)-(2×1), with one H on each dimer atom; site 2; (*Ge)(*GeH)(*Si)SiH; bond to H", "note": "Its own record lists a doubt.", "r²SCAN+rVV10": -0.25, "CCSD(T) on a cluster": -0.25, "HSE06-D3(BJ)": -0.23, "rev-vdW-DF2": -0.21, "RPBE": 0.12, "ωB97M-V": -0.26}, {"member": "diamond(111), with one H on each top C atom; site 1; (*C)₃CH; bond to H", "r²SCAN+rVV10": -0.13, "CCSD(T) on a cluster": -0.1, "HSE06-D3(BJ)": -0.11, "rev-vdW-DF2": -0.1, "RPBE": 0.04, "ωB97M-V on a cluster": -0.1}], "agreement": {"margin": 0.03, "all methods but CCSD(T) on a cluster and RPBE and ωB97M-V on a cluster": {"on_each_member's_sign": {"agree": 5, "disagree": 0}, "on_each_pair's_order": {"agree": 6, "disagree": 0, "too_close_to_tell": 4}}, "all methods": {"on_each_member's_sign": {"agree": 0, "disagree": 5}, "on_each_pair's_order": {"agree": 0, "disagree": 6, "too_close_to_tell": 4}}, "HSE06-D3(BJ) against r²SCAN+rVV10": {"on_each_member's_sign": {"agree": 5, "disagree": 0}, "on_each_pair's_order": {"agree": 6, "disagree": 0, "too_close_to_tell": 4}, "mean_difference": 0.016, "mean_absolute_difference_as_percent_of_the_mean_size": 10.0, "mean_absolute_difference_in_changes_between_members_as_percent_of_their_mean_size": 19.0}, "rev-vdW-DF2 against r²SCAN+rVV10": {"on_each_member's_sign": {"agree": 5, "disagree": 0}, "on_each_pair's_order": {"agree": 6, "disagree": 0, "too_close_to_tell": 4}, "mean_difference": 0.032, "mean_absolute_difference_as_percent_of_the_mean_size": 16.0, "mean_absolute_difference_in_changes_between_members_as_percent_of_their_mean_size": 16.7}, "ωB97M-V against r²SCAN+rVV10": {"on_each_member's_sign": {"agree": 4, "disagree": 0}, "on_each_pair's_order": {"agree": 3, "disagree": 0, "too_close_to_tell": 3}, "mean_difference": -0.0075, "mean_absolute_difference_as_percent_of_the_mean_size": 3.4, "mean_absolute_difference_in_changes_between_members_as_percent_of_their_mean_size": 6.7}, "RPBE against r²SCAN+rVV10": {"on_each_member's_sign": {"agree": 0, "disagree": 5}, "on_each_pair's_order": {"agree": 0, "disagree": 6, "too_close_to_tell": 4}, "mean_difference": 0.282, "mean_absolute_difference_as_percent_of_the_mean_size": 141.0, "mean_absolute_difference_in_changes_between_members_as_percent_of_their_mean_size": 145.2}, "CCSD(T) on a cluster against r²SCAN+rVV10": {"on_each_member's_sign": {"agree": 4, "disagree": 0}, "on_each_pair's_order": {"agree": 4, "disagree": 0, "too_close_to_tell": 2}, "mean_difference": 0.0075, "mean_absolute_difference_as_percent_of_the_mean_size": 4.1, "mean_absolute_difference_in_changes_between_members_as_percent_of_their_mean_size": 16.7}}}, {"quantity": "the reaction energy, in eV", "methods_and_checks": [{"for": ["Si(100)-(2×1), with one H on each dimer atom; site 1; (*Si)₂(*SiH)SiH; bond to H", "Si(111), with one H on each top Si atom; site 1; (*Si)₃SiH; bond to H", "Si₀.₅Ge₀.₅(100)-(2×1), with one H on each dimer atom; site 2; (*Ge)(*GeH)(*Si)SiH; bond to H", "diamond(111), with one H on each top C atom; site 1; (*C)₃CH; bond to H"], "about": "Plane-wave PAW DFT on slabs in the DFT code, with no zero-point terms. A learned potential proposed the structures, r²SCAN+rVV10 converged them, and any other method is a single point on those. Where 17 saddles from the same search were set against experiments, mostly for small molecules on silicon and metals, r²SCAN+rVV10's energy from the gas was off by 0.38 eV on average (70% of their mean size), and too low in 16. Against seven measured activation energies of eliminations from silanes, halodisilanes and germanes in the gas, r²SCAN+rVV10 with zero-point terms was off by 0.18 eV on average (8%), and missed our mark on the changes between like reactions (0.28 eV off, or about 100% of their mean size). On those molecules ωB97M-V (7%) and CCSD(T) (5%) met our marks. The highest step of one atom's removal didn't predict the measured activation energies of eight whole etches of Si and SiO₂, and missed our mark. Three of those, all by halogens or their atoms, had a stage for which no path to a stable product was found, and the other five were off by 0.8 eV on average (about 80%). RPBE has no dispersion term, so can put a state that dispersion binds, as it does a large adsorbed molecule, far too high. The methods' agreement is therefore also counted without it. A value “on a cluster” is a hybrid's on the slab, corrected to the named method on a cluster that is cut from it, and so isn't independent of that hybrid's."}, {"for": ["Si₀.₅Ge₀.₅(100)-(2×1), with one H on each dimer atom; site 1; (*Ge)₂(*SiH)GeH; bond to H"], "about": "Plane-wave PAW DFT on slabs in the DFT code, with no zero-point terms. A learned potential proposed the structures, r²SCAN+rVV10 converged them, and any other method is a single point on those. Where 17 saddles from the same search were set against experiments, mostly for small molecules on silicon and metals, r²SCAN+rVV10's energy from the gas was off by 0.38 eV on average (70% of their mean size), and too low in 16. Against seven measured activation energies of eliminations from silanes, halodisilanes and germanes in the gas, r²SCAN+rVV10 with zero-point terms was off by 0.18 eV on average (8%), and missed our mark on the changes between like reactions (0.28 eV off, or about 100% of their mean size). On those molecules ωB97M-V (7%) and CCSD(T) (5%) met our marks. The highest step of one atom's removal didn't predict the measured activation energies of eight whole etches of Si and SiO₂, and missed our mark. Three of those, all by halogens or their atoms, had a stage for which no path to a stable product was found, and the other five were off by 0.8 eV on average (about 80%). RPBE has no dispersion term, so can put a state that dispersion binds, as it does a large adsorbed molecule, far too high. The methods' agreement is therefore also counted without it."}], "members": [{"member": "Si(100)-(2×1), with one H on each dimer atom; site 1; (*Si)₂(*SiH)SiH; bond to H", "note": "Its own record lists a doubt.", "r²SCAN+rVV10": -0.6, "CCSD(T) on a cluster": -0.52, "HSE06-D3(BJ)": -0.46, "rev-vdW-DF2": -0.58, "RPBE": -0.39, "ωB97M-V": -0.53}, {"member": "Si(111), with one H on each top Si atom; site 1; (*Si)₃SiH; bond to H", "r²SCAN+rVV10": -0.61, "CCSD(T) on a cluster": -0.53, "HSE06-D3(BJ)": -0.46, "rev-vdW-DF2": -0.59, "RPBE": -0.38, "ωB97M-V": -0.54}, {"member": "Si₀.₅Ge₀.₅(100)-(2×1), with one H on each dimer atom; site 1; (*Ge)₂(*SiH)GeH; bond to H", "note": "Its own record lists a doubt.", "r²SCAN+rVV10": 0.0, "HSE06-D3(BJ)": 0.13, "rev-vdW-DF2": -0.03, "RPBE": 0.11, "ωB97M-V": 0.1}, {"member": "Si₀.₅Ge₀.₅(100)-(2×1), with one H on each dimer atom; site 2; (*Ge)(*GeH)(*Si)SiH; bond to H", "note": "Its own record lists a doubt.", "r²SCAN+rVV10": -0.62, "CCSD(T) on a cluster": -0.54, "HSE06-D3(BJ)": -0.48, "rev-vdW-DF2": -0.6, "RPBE": -0.41, "ωB97M-V": -0.55}, {"member": "diamond(111), with one H on each top C atom; site 1; (*C)₃CH; bond to H", "r²SCAN+rVV10": 0.83, "CCSD(T) on a cluster": 0.93, "HSE06-D3(BJ)": 0.97, "rev-vdW-DF2": 0.81, "RPBE": 1.17, "ωB97M-V on a cluster": 0.91}], "agreement": {"margin": 0.03, "all methods but CCSD(T) on a cluster and RPBE and ωB97M-V on a cluster": {"on_each_member's_sign": {"agree": 4, "disagree": 0, "too_close_to_tell": 1}, "on_each_pair's_order": {"agree": 7, "disagree": 0, "too_close_to_tell": 3}}, "all methods": {"on_each_member's_sign": {"agree": 4, "disagree": 0, "too_close_to_tell": 1}, "on_each_pair's_order": {"agree": 7, "disagree": 0, "too_close_to_tell": 3}}, "HSE06-D3(BJ) against r²SCAN+rVV10": {"on_each_member's_sign": {"agree": 4, "disagree": 0, "too_close_to_tell": 1}, "on_each_pair's_order": {"agree": 7, "disagree": 0, "too_close_to_tell": 3}, "mean_difference": 0.14, "mean_absolute_difference_as_percent_of_the_mean_size": 26.3, "mean_absolute_difference_in_changes_between_members_as_percent_of_their_mean_size": 1.1}, "rev-vdW-DF2 against r²SCAN+rVV10": {"on_each_member's_sign": {"agree": 4, "disagree": 0, "too_close_to_tell": 1}, "on_each_pair's_order": {"agree": 7, "disagree": 0, "too_close_to_tell": 3}, "mean_difference": 0.002, "mean_absolute_difference_as_percent_of_the_mean_size": 4.1, "mean_absolute_difference_in_changes_between_members_as_percent_of_their_mean_size": 4.0}, "ωB97M-V against r²SCAN+rVV10": {"on_each_member's_sign": {"agree": 3, "disagree": 0, "too_close_to_tell": 1}, "on_each_pair's_order": {"agree": 3, "disagree": 0, "too_close_to_tell": 3}, "mean_difference": 0.0775, "mean_absolute_difference_as_percent_of_the_mean_size": 16.9, "mean_absolute_difference_in_changes_between_members_as_percent_of_their_mean_size": 4.8}, "RPBE against r²SCAN+rVV10": {"on_each_member's_sign": {"agree": 4, "disagree": 0, "too_close_to_tell": 1}, "on_each_pair's_order": {"agree": 7, "disagree": 0, "too_close_to_tell": 3}, "mean_difference": 0.22, "mean_absolute_difference_as_percent_of_the_mean_size": 41.4, "mean_absolute_difference_in_changes_between_members_as_percent_of_their_mean_size": 13.7}, "CCSD(T) on a cluster against r²SCAN+rVV10": {"on_each_member's_sign": {"agree": 4, "disagree": 0}, "on_each_pair's_order": {"agree": 3, "disagree": 0, "too_close_to_tell": 3}, "mean_difference": 0.085, "mean_absolute_difference_as_percent_of_the_mean_size": 12.8, "mean_absolute_difference_in_changes_between_members_as_percent_of_their_mean_size": 1.4}}}]}